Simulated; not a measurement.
{"material": "A free film of tetragonal (P4₂/nmc) ZrO2 with (101) faces, 6 layers of cations thick, at its crystal's own lattice, bare, doped with 1 × (1 Si for Zr) in the cell", "series": ["A free film of a compound in the phase tetragonal (P4₂/nmc) with (101) faces, 6 layers of cations thick, at its crystal's own lattice, bare, doped with 1 × (1 Si for the host's cation) in the cell. What changes is the compound.", "A free film of ZrO2, 6 layers of cations thick, with 4 in each, at its crystal's own lattice, doped with 1 × (1 Si for Zr) in the cell. What changes is the phase and its face.", "A free film of tetragonal (P4₂/nmc) ZrO2 with (101) faces, 6 layers of cations thick, at its crystal's own lattice, bare, doped with 1 × (a dopant's neutral group) in the cell. What changes is the dopant.", "A free film of tetragonal (P4₂/nmc) ZrO2 with (101) faces, 6 layers of cations thick, at its crystal's own lattice, with both faces ended alike, doped with 1 × (1 Si for Zr) in the cell. What changes is the ending.", "A free film of tetragonal (P4₂/nmc) ZrO2 with (101) faces, 6 layers of cations thick, at its crystal's own lattice, bare, doped with 1 × (1 Si for Zr) in the cell. What changes is the cell, in which a larger one dilutes the dopants."], "method": "Plane-wave PAW DFT in VASP 6.6.1, with static nuclei and a 600 eV cutoff, on a neutral periodic film of Zr23SiO48 with 14 Å of vacuum and a dipole correction. It was cut from the crystal's r²SCAN+rVV10 structure (indexed on a cell of 3.595, 3.595 and 5.204 Å at 90.0°, 90.0° and 90.0°), with a face of 7.189 × 7.275 Å at 60.4°. Energies are on a 1×2 k-mesh that is shifted off Γ. Levels are on a 2×2 one with Γ, which can miss a band's edge, and so are HSE06's energies, as differences from r²SCAN+rVV10's. One-shot HSE06 is HSE06's energy and levels on r²SCAN+rVV10's orbitals, without self-consistency. There is no vibrational energy, substrate or electrode. The cell has 24 cation sites, 4 in each layer, so the dopants aren't dilute. At each depth the learned potential PET-MAD, with an electrostatic term of ours, searched their sites and surroundings, from the undoped film's r²SCAN+rVV10 structure. The dopants stay in the named layers of cations, or for an anion beside them, and anything that only balances their charge may lie about a layer further. The middle is only 2 layers under a face's, so it isn't the bulk. It is both central layers, which dopants may share, so the sign of the vacuum's step there can depend on which the search took. r²SCAN+rVV10 relaxed the lowest few, with every atom free and steps from PET-MAD, and the other functionals' values are single points on the lowest that keeps the phase, or failing that the lowest. For the solution energy the undoped film takes up 1 cation of α-cristobalite and gives off 1 cation of monoclinic ZrO2. By our own mark, a doped film keeps its phase if the bonds of the half of its cations that lie furthest from the dopants are, as vectors, within 0.16 Å of the undoped film's on average.", "known_errors": ["r²SCAN+rVV10's segregation energies, against 4 estimated from annealed surfaces (Y in ZrO2 and Al2O3, Ca in MgO and Mg in Al2O3): 143% off on average (our mark is 50%), and 3 are too large in size; 4 of 4 have the right sign. This missed our marks. Their trends across dopants, and the solution energies, are unchecked.", "The crystals' ionisation energies in HSE06, one-shot or self-consistent, against 9 from photoemission on oxides and GaN: 7% off on average (our mark is 10%), and 3 are too large in size; the changes between them are 71% off (mark 50%), and 24 of 27 go the right way. This missed our marks.", "A search with twice the effort, from another seed, found a lower form, by over 0.05 eV a cell, in 3 of 35 of the dopants' depths that keep their phase. The largest gain was 1.05 eV a cell, or 70% of their mean solution energy.", "In PBEsol, Quantum ESPRESSO's energies for each area differ from VASP's by 1.1% on average, in 82 of our bare films.", "On average over the 319 of our bare ZrO2 films that had both, one-shot HSE06 differs from self-consistent HSE06 by 0.2% in the energy for each area, +0.05 eV (+0.6%) in the ionisation energy and +0.12 eV (+2.4%) in the gap.", "A dopant's own empty level may be further off. One-shot gaps are wider than self-consistent ones by 10% in TiO2, 32% in CeO2, and within 5% of them in our other compounds that had both.", "A doped film often has several nearly tied forms, and which is lowest can change the vacuum's step by 1 eV, or as much as its whole size."], "thickness_at_the_crystal's_density_nm": 1.77, "segregation_energy_eV_per_Si": {"about": "The film's energy with the dopants there, over that with them in its middle.", "in the top layer": {"r²SCAN+rVV10": -0.12, "r²SCAN": -0.152, "PBEsol": -0.087, "LDA": -0.005, "one-shot HSE06": -0.214, "methods_agree_on_the_sign": "too close to tell"}, "in the second layer": {"r²SCAN+rVV10": -0.141, "r²SCAN": -0.175, "PBEsol": -0.151, "LDA": -0.09, "one-shot HSE06": -0.244, "methods_agree_on_the_sign": "yes"}}, "about_the_edges": "Against the vacuum beside each face. The film's own edges are its last filled and first empty levels, wherever in the film they lie.", "the_undoped_film's_own_edges_eV": {"r²SCAN+rVV10": {"top": {"ionisation_energy": 7.14, "electron_affinity": 2.93}, "bottom": {"ionisation_energy": 7.14, "electron_affinity": 2.93}, "gap": 4.21}, "one-shot HSE06": {"top": {"ionisation_energy": 7.88, "electron_affinity": 2.45}, "bottom": {"ionisation_energy": 7.88, "electron_affinity": 2.45}, "gap": 5.44}}, "about_the_sites": "Coordinations are Hoppe's effective ones, with their weighted bond lengths, and charges are Bader's.", "with_the_dopants": {"in the top layer": {"search": "PET-MAD relaxed 181 starts, of which 1 left the phase, and r²SCAN+rVV10 relaxed 5. Of PET-MAD's starts, 7 came from the forms that like dopants or hosts take. The others ended +0.00, +0.00, +0.02 and +0.15 eV from this one.", "r²SCAN+rVV10_change_in_the_bonds_far_from_them_A": 0.01, "that_change_in_each_layer_from_the_top_A": [0.46, 0.17, 0.05, 0.01, 0.01, 0.01], "solution_energy_eV_per_Si": {"r²SCAN+rVV10": 0.755, "r²SCAN": 0.813, "PBEsol": 0.704, "LDA": 0.721, "one-shot HSE06": 0.892, "methods_agree_on_the_sign": "yes"}, "change_from_the_undoped_film_in_the_top's_vacuum_over_the_bottom's_eV": {"r²SCAN+rVV10": 0.8, "r²SCAN": 0.81, "PBEsol": 0.71, "LDA": 0.72}, "the_film's_own_edges_eV": {"r²SCAN+rVV10": {"top": {"ionisation_energy": 7.47, "electron_affinity": 3.71}, "bottom": {"ionisation_energy": 6.67, "electron_affinity": 2.9}, "gap": 3.76}, "one-shot HSE06": {"top": {"ionisation_energy": 8.25, "electron_affinity": 3.22}, "bottom": {"ionisation_energy": 7.45, "electron_affinity": 2.42}, "gap": 5.03}}, "r²SCAN+rVV10_sites": [{"what": "Si", "depth_under_the_top_layer_A": 0.77, "coordination": 3.9, "bond_A": 1.64, "bader_charge_e": 3.19}]}, "in the second layer": {"search": "PET-MAD relaxed 181 starts, of which 0 left the phase, and r²SCAN+rVV10 relaxed 5. Of PET-MAD's starts, 7 came from the forms that like dopants or hosts take. The others ended +0.00, +0.00, +0.05 and +0.05 eV from this one.", "r²SCAN+rVV10_change_in_the_bonds_far_from_them_A": 0.04, "that_change_in_each_layer_from_the_top_A": [0.43, 0.34, 0.18, 0.07, 0.03, 0.03], "solution_energy_eV_per_Si": {"r²SCAN+rVV10": 0.734, "r²SCAN": 0.789, "PBEsol": 0.64, "LDA": 0.636, "one-shot HSE06": 0.862, "methods_agree_on_the_sign": "yes"}, "change_from_the_undoped_film_in_the_top's_vacuum_over_the_bottom's_eV": {"r²SCAN+rVV10": 0.12, "r²SCAN": 0.13, "PBEsol": 0.11, "LDA": 0.11}, "the_film's_own_edges_eV": {"r²SCAN+rVV10": {"top": {"ionisation_energy": 7.27, "electron_affinity": 2.99}, "bottom": {"ionisation_energy": 7.15, "electron_affinity": 2.87}, "gap": 4.28}, "one-shot HSE06": {"top": {"ionisation_energy": 8.01, "electron_affinity": 2.5}, "bottom": {"ionisation_energy": 7.89, "electron_affinity": 2.38}, "gap": 5.51}}, "r²SCAN+rVV10_sites": [{"what": "Si", "depth_under_the_top_layer_A": 2.91, "coordination": 4.0, "bond_A": 1.679, "bader_charge_e": 3.2}]}, "in the middle": {"search": "PET-MAD relaxed 182 starts, of which 31 left the phase, and r²SCAN+rVV10 relaxed 3. Of PET-MAD's starts, 8 came from the forms that like dopants or hosts take. The others ended +0.03 (out of the phase) and +0.03 (out of the phase) eV from this one.", "r²SCAN+rVV10_change_in_the_bonds_far_from_them_A": 0.11, "that_change_in_each_layer_from_the_top_A": [0.05, 0.08, 0.2, 0.31, 0.23, 0.19], "solution_energy_eV_per_Si": {"r²SCAN+rVV10": 0.875, "r²SCAN": 0.965, "PBEsol": 0.791, "LDA": 0.726, "one-shot HSE06": 1.106, "methods_agree_on_the_sign": "yes"}, "change_from_the_undoped_film_in_the_top's_vacuum_over_the_bottom's_eV": {"r²SCAN+rVV10": -0.09, "r²SCAN": -0.09, "PBEsol": -0.08, "LDA": -0.08}, "the_film's_own_edges_eV": {"r²SCAN+rVV10": {"top": {"ionisation_energy": 7.12, "electron_affinity": 2.83}, "bottom": {"ionisation_energy": 7.2, "electron_affinity": 2.92}, "gap": 4.28}, "one-shot HSE06": {"top": {"ionisation_energy": 7.86, "electron_affinity": 2.33}, "bottom": {"ionisation_energy": 7.95, "electron_affinity": 2.42}, "gap": 5.53}}, "r²SCAN+rVV10_sites": [{"what": "Si", "depth_under_the_top_layer_A": 8.77, "coordination": 4.0, "bond_A": 1.687, "bader_charge_e": 3.2}]}}, "r²SCAN+rVV10_structure_with_the_dopants_in_the_second_layer": {"cell_A": [[7.189, 0.0, 0.0], [3.595, 6.325, 0.0], [0.0, 0.0, 30.6]], "fractional_positions": {"O": "0.6628 0.1789 0.7719; 0.0549 0.3149 0.7632; 0.1149 0.7529 0.7559; 0.6429 0.7516 0.7544; 0.2742 0.9665 0.7287; 0.3377 0.4034 0.7081; 0.7374 0.4038 0.7054; 0.7671 0.9793 0.7018; 0.9513 0.5898 0.6725; 0.3974 0.6978 0.6612; 0.0259 0.0669 0.6575; 0.4195 0.0584 0.6568; 0.6139 0.2687 0.6253; 0.0891 0.3266 0.6119; 0.0968 0.7162 0.6111; 0.6856 0.7150 0.6107; 0.2797 0.9391 0.5850; 0.7727 0.9565 0.5671; 0.7910 0.3917 0.5634; 0.3165 0.3954 0.5630; 0.9506 0.5989 0.5260; 0.4340 0.6342 0.5230; 0.4481 0.0491 0.5171; 0.0055 0.0485 0.5168; 0.6141 0.2731 0.4783; 0.1110 0.2813 0.4744; 0.1375 0.7151 0.4679; 0.6486 0.7161 0.4677; 0.2839 0.9337 0.4297; 0.7777 0.9474 0.4283; 0.8033 0.3781 0.4196; 0.3207 0.3783 0.4195; 0.9496 0.6012 0.3805; 0.4488 0.6045 0.3800; 0.4777 0.0415 0.3723; 0.9828 0.0426 0.3721; 0.6199 0.2638 0.3320; 0.1179 0.2695 0.3312; 0.1454 0.7085 0.3235; 0.6463 0.7083 0.3233; 0.7853 0.9286 0.2860; 0.2827 0.9315 0.2853; 0.8176 0.3668 0.2776; 0.3197 0.3689 0.2776; 0.9560 0.5899 0.2352; 0.4538 0.5953 0.2347; 0.4796 0.0407 0.2286; 0.9731 0.0393 0.2281", "Zr": "0.9583 0.5940 0.7384; 0.9353 0.1159 0.7371; 0.4852 0.0933 0.7343; 0.4258 0.6497 0.7293; 0.2807 0.4232 0.6398; 0.7972 0.4197 0.6392; 0.7936 0.9087 0.6367; 0.1229 0.7485 0.5448; 0.1258 0.2497 0.5448; 0.6298 0.7485 0.5446; 0.6222 0.2549 0.5443; 0.4613 0.5791 0.4488; 0.9642 0.0796 0.4483; 0.4583 0.0796 0.4482; 0.9626 0.5766 0.4480; 0.7992 0.9043 0.3536; 0.3001 0.9022 0.3524; 0.2989 0.4097 0.3511; 0.7962 0.4091 0.3511; 0.1395 0.2321 0.2593; 0.6440 0.2217 0.2587; 0.1298 0.7425 0.2552; 0.6286 0.7422 0.2552", "Si": "0.2784 0.9447 0.6397"}}, "run_times": ["a crystal's r²SCAN+rVV10 relaxation in VASP, with steps from PET-MAD, 2 runs (12 atoms): 274 to 305 s each on 16 vCPUs (AMD EPYC).", "a search of the faces with the learned potential PET-MAD, 2 runs (72 atoms): 197 to 273 s each on 16 vCPUs (Intel Xeon).", "a film's r²SCAN+rVV10 relaxation in VASP, with steps from PET-MAD, 16 runs (72 atoms): 782 to 2,376 s each on 16 vCPUs (AMD EPYC, Intel Xeon).", "a search of the dopants' sites with the learned potential PET-MAD, 6 runs (72 atoms): 235 to 386 s each on 32 vCPUs (AMD EPYC, Intel Xeon).", "a search of the dopants' sites with the learned potential PET-MAD, 6 runs (72 atoms): 77 to 224 s each on 8 vCPUs (AMD EPYC).", "a film's single points in VASP, in r²SCAN+rVV10, r²SCAN, PBEsol and the LDA, with Bader's charges by critic2, 4 runs (72 atoms): 1,421 to 1,778 s each on 16 vCPUs (AMD EPYC, Intel Xeon).", "a film's one-shot HSE06 single point in VASP, after one in r²SCAN+rVV10, 4 runs (72 atoms): 966 to 1,400 s each on 32 vCPUs (AMD EPYC, Intel Xeon).", "a crystal's single points in VASP, in r²SCAN+rVV10, r²SCAN, PBEsol and the LDA, with Bader's charges by critic2, 2 runs (12 atoms): 203 to 263 s each on 8 vCPUs (AMD EPYC).", "a crystal's one-shot HSE06 single point in VASP, after one in r²SCAN+rVV10, 3 runs (12 atoms): 104 to 312 s each on 8 vCPUs (AMD EPYC).", "a crystal's r²SCAN+rVV10 relaxation in VASP, with steps from PET-MAD (12 atoms): 447 s on 8 vCPUs (AMD EPYC).", "a crystal's single points in VASP, in r²SCAN+rVV10, r²SCAN, PBEsol and the LDA, with Bader's charges by critic2 (12 atoms): 179 s on 16 vCPUs (AMD EPYC)."]}